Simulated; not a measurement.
{"material": "amorphous SiO₂/largely crystalline HfO₂ with an oxide layer of 75% Be and 25% Mg", "family": "dipole layers between amorphous silica and largely crystalline hafnia", "design": {"dopant": "Be", "codopant": "Mg", "share": 25}, "added_cations_1e14_per_cm2": {"Be": 5.44, "Mg": 1.81}, "method": "Learned potentials made this structure. NEP89 quenched the two films, and PET-MAD relaxed them, and then, with every mass set to 25 u, melted the middle of the stack at 5000 K, held it at 3200 K for 4.5 ps, cooled it to 1400 K in 9 ps and then to 100 K, and relaxed it. r²SCAN at 500 eV (PAW, Γ point, dipole correction) then relaxed it for up to 12 steps, towards 0.12 eV/Å. Atoms tagged 0 stayed where the potentials put them, and those tagged 2 moved as one body. The undoped stacks' and crystalline oxides' values were calculated beforehand in the DFT code, with the same PAW files. A threshold shift is the vacuum step of a blank, which is the same stack with a layer of HfO₂, less this stack's.", "check_against_measurements": "This method missed its check: for six elements, differences between mean shifts were 0.32 V off, where 0.25 was allowed and predicting no change gives 0.44. That supports a large change's direction, and not its size. The other quantities are unchecked. No measured shift was compared for Be.", "limits": "There is no silicon channel, gate metal or fixed charge, and the layer was put at the interface by hand. The potentials have no explicit long-range electrostatics. PET-MAD's energies favour large dipoles more than r²SCAN's do, so it probably exaggerates differences between layers. The slab's free faces can set its gap. The melt's height is fixed by an assumed volume for each oxide, which the added thickness mostly repeats.", "note": "This is one small glass. Its step scatters from glass to glass by 0.6 to 1.2 V, depending on the layer, so only the mean of many is a prediction. A state's shares are as the DFT code divides it among the atoms, and another division would give other shares.", "zero_of_the_shifts": "The blank only adds HfO₂ to HfO₂, which should shift nothing, yet its vacuum step lies 0.26 ± 0.05 V from that of the stack with no layer, for an unknown cause. So the zero of these shifts is unsure by about that much, and those from the blank were mostly more negative than the measured ones.", "threshold_shift_of_all_cells_V": {"mean": 0.016, "standard_error": 0.08, "cells": 127, "mean_from_the_stack_with_no_layer": 0.277}, "r2SCAN": {"vacuum_step_hafnia_less_silica_eV": -1.456, "slab_gap_eV": 4.347, "highest_filled_state_shares": {"Si": 0.04, "O": 0.94, "Hf": 0.0, "Be": 0.0, "Mg": 0.02}, "lowest_empty_state_shares": {"Si": 0.0, "O": 0.4, "Hf": 0.6, "Be": 0.0, "Mg": 0.0}, "threshold_shift_V": -0.945, "largest_force_left_eV_per_angstrom": 0.119, "dopants": {"Be": {"effective_coordination_number": 3.17, "oxygen_bond_angstrom": 1.577, "share_of_its_oxygens_on_Si": 0.79, "share_of_its_oxygens_on_Hf": 0.42}, "Mg": {"effective_coordination_number": 4.05, "oxygen_bond_angstrom": 2.0, "share_of_its_oxygens_on_Si": 0.89, "share_of_its_oxygens_on_Hf": 0.33}}, "Si_O_Si_bridges": 38, "oxygens_on_one_Si": 20, "O_O_bonds": 0}, "structure_from_the_learned_potentials": {"cell_angstrom": [10.5, 10.5, 28.0], "elements": "Si O O O O O Si Si Si O O Si O O O O Si O Si O O Si Si O O O Si O O Si O O Si Si O Si O Si O O Si Si Si O O O O O Si O O O O O O O O O Si O O O Si O Si O Si O O O Si O Hf Hf Hf O O O O O O O O O O O O Hf Hf Hf O O Hf Hf Hf O Hf Hf O Hf Hf O O O O O Hf O O O Hf Hf O Hf O O O Hf O Hf O O O O O O O O Hf O O O O O O Hf Hf Hf O Hf O O O O O Be Be Be O O Mg Be Be O O O O Be O Mg", "tags": "1110001011101001010110000001010001111000110010010101001010110110100101012222112221122111111211222121212111221111211122122111122222122121222111221111111111111111", "positions_angstrom": [[9.569, 5.977, 11.354], [9.034, 5.14, 10.067], [5.128, 9.609, 10.457], [1.648, 9.165, 5.842], [3.771, 7.743, 5.464], [7.476, 1.032, 6.105], [4.51, 1.542, 13.05], [8.667, 5.42, 8.518], [8.507, 5.159, 14.163], [9.32, 7.545, 11.312], [6.715, 3.685, 10.996], [5.131, 8.196, 6.251], [4.296, 8.072, 12.627], [7.151, 5.95, 8.399], [3.136, 3.356, 7.408], [8.823, 4.994, 12.482], [9.757, 3.975, 6.496], [8.229, 6.71, 14.262], [4.71, 3.02, 7.38], [4.644, 2.06, 11.5], [1.933, 4.207, 9.703], [0.182, 9.459, 6.458], [2.316, 7.725, 6.161], [6.136, 0.165, 8.128], [9.752, 8.157, 6.121], [8.655, 4.036, 7.685], [6.038, 0.501, 6.568], [0.918, 2.947, 11.879], [9.465, 2.635, 5.691], [1.596, 4.396, 11.267], [4.958, 1.707, 6.442], [1.26, 6.576, 5.742], [10.224, 6.617, 6.306], [3.88, 8.789, 11.179], [2.922, 1.819, 13.352], [5.791, 2.505, 10.407], [9.68, 4.598, 18.803], [5.891, 5.716, 7.41], [1.317, 1.88, 8.709], [0.708, 3.971, 7.213], [6.404, 10.262, 9.705], [2.975, 4.886, 14.078], [0.189, 0.71, 8.868], [9.818, 6.382, 7.878], [6.81, 7.594, 11.874], [0.458, 9.828, 8.034], [9.933, 0.17, 5.742], [6.758, 1.21, 10.327], [9.016, 1.282, 6.459], [2.742, 4.561, 12.408], [6.062, 6.858, 6.236], [10.311, 0.791, 10.435], [9.345, 1.273, 8.079], [4.539, 5.926, 8.301], [3.588, 7.548, 10.139], [2.402, 7.455, 7.771], [8.377, 9.503, 12.872], [9.585, 5.311, 5.568], [10.267, 1.667, 11.791], [5.781, 2.2, 13.854], [4.741, 8.423, 7.822], [2.639, 6.233, 14.859], [0.901, 9.028, 15.534], [5.104, 2.772, 8.924], [8.027, 8.56, 11.55], [5.697, 9.625, 5.745], [1.774, 3.389, 8.278], [0.643, 5.672, 11.477], [5.662, 4.224, 6.81], [1.725, 3.83, 14.526], [3.788, 7.325, 8.578], [7.72, 9.362, 10.145], [4.356, 4.567, 22.096], [7.856, 9.819, 22.114], [6.106, 1.902, 20.999], [7.856, 0.787, 20.722], [2.697, 9.863, 18.573], [8.97, 0.785, 14.784], [6.108, 8.525, 22.483], [4.357, 3.314, 20.511], [7.86, 8.569, 20.528], [9.603, 7.342, 18.854], [2.201, 9.226, 14.601], [6.104, 5.714, 22.528], [6.103, 0.468, 22.535], [4.823, 10.047, 16.425], [6.151, 2.399, 18.864], [2.633, 6.345, 16.948], [4.439, 8.852, 18.336], [4.262, 8.968, 14.855], [6.114, 7.571, 18.847], [4.356, 0.786, 20.714], [9.45, 5.964, 17.297], [0.717, 3.345, 18.356], [4.356, 9.821, 22.111], [0.856, 0.788, 20.714], [0.856, 4.568, 22.101], [7.981, 3.41, 18.419], [4.358, 8.566, 20.527], [6.125, 0.913, 17.17], [7.855, 4.566, 22.099], [7.334, 4.047, 14.287], [2.606, 0.471, 22.532], [7.799, 2.102, 16.856], [8.316, 7.59, 16.711], [0.96, 4.979, 17.022], [2.608, 7.157, 21.008], [9.603, 3.275, 22.474], [7.656, 9.968, 16.577], [0.192, 2.603, 16.522], [4.251, 3.215, 18.33], [0.967, 8.974, 18.464], [9.609, 8.527, 22.484], [7.821, 8.715, 18.382], [9.63, 2.058, 18.792], [4.493, 4.477, 14.295], [7.857, 6.042, 20.716], [9.605, 1.905, 21.003], [2.615, 9.708, 11.365], [9.608, 7.158, 21.009], [2.608, 5.715, 22.529], [6.099, 10.115, 18.693], [0.764, 10.27, 16.571], [9.565, 9.935, 18.393], [2.496, 2.414, 18.814], [2.607, 3.275, 22.466], [0.852, 3.315, 20.517], [9.607, 0.47, 22.536], [2.606, 1.904, 20.997], [7.856, 3.315, 20.514], [6.09, 8.251, 14.4], [9.606, 5.715, 22.529], [0.858, 6.04, 20.715], [2.459, 7.305, 18.799], [0.857, 8.565, 20.527], [9.489, 0.881, 16.801], [0.856, 9.822, 22.11], [6.107, 7.157, 21.007], [6.105, 3.273, 22.468], [8.003, 8.546, 14.958], [3.998, 7.776, 16.607], [7.721, 4.992, 17.327], [4.358, 6.04, 20.71], [2.606, 8.527, 22.481], [8.853, 2.39, 12.145], [5.773, 7.804, 12.898], [9.612, 10.309, 13.693], [8.075, 3.693, 11.61], [4.506, 10.498, 13.526], [3.768, 4.936, 17.654], [7.792, 2.073, 13.938], [5.776, 3.73, 14.22], [0.531, 3.968, 15.643], [4.714, 2.234, 16.738], [9.716, 4.828, 15.195], [0.935, 7.784, 16.632], [10.083, 8.97, 14.602], [1.905, 2.903, 13.279], [0.262, 0.641, 12.933], [2.16, 10.47, 13.007]]}, "structure_after_r2SCAN": {"cell_angstrom": [10.5, 10.5, 28.0], "elements": "Si O O O O O Si Si Si O O Si O O O O Si O Si O O Si Si O O O Si O O Si O O Si Si O Si O Si O O Si Si Si O O O O O Si O O O O O O O O O Si O O O Si O Si O Si O O O Si O Hf Hf Hf O O O O O O O O O O O O Hf Hf Hf O O Hf Hf Hf O Hf Hf O Hf Hf O O O O O Hf O O O Hf Hf O Hf O O O Hf O Hf O O O O O O O O Hf O O O O O O Hf Hf Hf O Hf O O O O O Be Be Be O O Mg Be Be O O O O Be O Mg", "tags": "1110001011101001010110000001010001111000110010010101001010110110100101012222112221122111111211222121212111221111211122122111122222122121222111221111111111111111", "positions_angstrom": [[9.566, 6.058, 11.272], [9.045, 5.086, 10.056], [5.049, 9.675, 10.419], [1.648, 9.165, 5.842], [3.771, 7.743, 5.464], [7.476, 1.032, 6.105], [4.436, 1.648, 12.982], [8.667, 5.42, 8.518], [8.366, 5.351, 14.015], [9.263, 7.601, 11.122], [6.704, 3.767, 10.91], [5.131, 8.196, 6.251], [4.192, 8.132, 12.525], [7.151, 5.95, 8.399], [3.136, 3.356, 7.408], [8.784, 5.136, 12.392], [9.757, 3.975, 6.496], [8.106, 6.898, 14.104], [4.71, 3.02, 7.38], [4.595, 2.209, 11.461], [1.923, 4.278, 9.639], [0.182, 9.459, 6.458], [2.316, 7.725, 6.161], [6.136, 0.165, 8.128], [9.752, 8.157, 6.121], [8.655, 4.036, 7.685], [6.038, 0.501, 6.568], [0.897, 3.07, 11.796], [9.465, 2.635, 5.691], [1.59, 4.51, 11.186], [4.958, 1.707, 6.442], [1.26, 6.576, 5.742], [10.224, 6.617, 6.306], [3.782, 8.862, 11.088], [2.854, 1.941, 13.285], [5.786, 2.561, 10.394], [9.465, 4.826, 18.46], [5.891, 5.716, 7.41], [1.317, 1.88, 8.709], [0.708, 3.971, 7.213], [6.344, 10.303, 9.689], [2.934, 5.051, 13.909], [0.189, 0.71, 8.868], [9.818, 6.382, 7.878], [6.729, 7.606, 11.717], [0.458, 9.828, 8.034], [9.933, 0.17, 5.742], [6.707, 1.225, 10.373], [9.016, 1.282, 6.459], [2.772, 4.716, 12.258], [6.062, 6.858, 6.236], [10.276, 0.846, 10.416], [9.345, 1.273, 8.079], [4.539, 5.926, 8.301], [3.553, 7.558, 10.122], [2.402, 7.455, 7.771], [8.266, 9.604, 12.607], [9.585, 5.311, 5.568], [10.23, 1.806, 11.708], [5.69, 2.287, 13.833], [4.741, 8.423, 7.822], [2.582, 6.438, 14.615], [0.737, 9.137, 15.222], [5.104, 2.772, 8.924], [7.942, 8.572, 11.372], [5.697, 9.625, 5.745], [1.774, 3.389, 8.278], [0.638, 5.787, 11.396], [5.662, 4.224, 6.81], [1.651, 4.027, 14.358], [3.788, 7.325, 8.578], [7.647, 9.358, 9.972], [4.122, 4.836, 21.771], [7.622, 10.088, 21.789], [5.872, 2.171, 20.674], [7.622, 1.056, 20.397], [2.455, 10.06, 18.234], [8.759, 0.782, 14.519], [5.874, 8.794, 22.159], [4.123, 3.583, 20.186], [7.626, 8.838, 20.204], [9.422, 7.589, 18.556], [2.078, 9.345, 14.364], [5.87, 5.983, 22.204], [5.869, 0.737, 22.21], [4.644, 10.22, 16.127], [5.935, 2.663, 18.509], [2.477, 6.526, 16.718], [4.248, 9.142, 18.035], [4.12, 9.005, 14.62], [5.9, 7.844, 18.528], [4.122, 1.055, 20.389], [9.289, 6.198, 16.982], [0.497, 3.539, 18.058], [4.122, 10.09, 21.786], [0.622, 1.057, 20.39], [0.622, 4.837, 21.777], [7.757, 3.662, 18.063], [4.125, 8.835, 20.203], [5.9, 1.151, 16.811], [7.621, 4.836, 21.775], [7.224, 4.207, 14.106], [2.372, 0.74, 22.207], [7.609, 2.327, 16.486], [8.168, 7.844, 16.461], [0.854, 5.139, 16.775], [2.374, 7.426, 20.684], [9.369, 3.544, 22.15], [7.437, 10.182, 16.321], [0.015, 2.77, 16.21], [4.029, 3.418, 18.012], [0.73, 9.156, 18.145], [9.375, 8.796, 22.16], [7.602, 8.966, 18.087], [9.378, 2.294, 18.468], [4.43, 4.623, 14.2], [7.623, 6.311, 20.391], [9.372, 2.174, 20.678], [2.491, 9.757, 11.21], [9.374, 7.427, 20.685], [2.374, 5.984, 22.204], [5.873, 10.422, 18.394], [0.512, 10.387, 16.235], [9.358, 10.185, 18.12], [2.271, 2.64, 18.51], [2.374, 3.544, 22.142], [0.618, 3.584, 20.193], [9.373, 0.739, 22.211], [2.372, 2.173, 20.673], [7.622, 3.584, 20.189], [5.991, 8.386, 14.198], [9.372, 5.984, 22.205], [0.624, 6.309, 20.39], [2.194, 7.497, 18.51], [0.623, 8.834, 20.203], [9.302, 1.065, 16.535], [0.622, 10.091, 21.785], [5.873, 7.426, 20.683], [5.871, 3.542, 22.144], [7.866, 8.795, 14.717], [3.838, 7.958, 16.392], [7.545, 5.241, 16.955], [4.124, 6.309, 20.386], [2.372, 8.796, 22.157], [8.832, 2.556, 12.017], [5.691, 7.867, 12.737], [9.504, 10.381, 13.429], [8.098, 3.864, 11.429], [4.404, 10.581, 13.317], [3.701, 5.182, 17.379], [7.7, 2.233, 13.779], [5.692, 3.849, 14.127], [0.415, 4.167, 15.424], [4.428, 2.412, 16.425], [9.612, 5.034, 15.006], [0.735, 7.904, 16.326], [9.972, 9.027, 14.245], [1.82, 2.99, 13.225], [0.209, 0.802, 12.87], [2.101, 10.611, 12.827]]}, "run_times": ["melt and quench of 2 cells with the learned potential PET-MAD, 64 runs (160 atoms): 1,995 to 9,053 s each on 4 vCPUs (AMD EPYC, Intel Xeon).", "r²SCAN relaxation, 128 runs (160 atoms): 138 to 1,126 s each on 16 vCPUs (AMD EPYC, Intel Xeon).", "HSE06 single point, 4 runs (160 atoms): 583 to 738 s each on 16 vCPUs (Intel Xeon)."]}